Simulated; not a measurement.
{"formula": "ScIr3B4", "space_group": "P6_3/m", "property": "surface energy and work function", "of": {"face": "(0 0 0 1)", "terminations": ["B, with ScIr3B3 at 0.86 Å beneath it as cut", "ScIr3B3, with B at 0.86 Å beneath it as cut"]}, "method": {"name": "r²SCAN on a slab", "program": "dft", "known_error": "In our r²SCAN tests, work functions were 0.2 eV too low on average and up to 0.7 (37 faces of 16 crystals), and five elements' mean surface energies within 21% of measurement; compounds' are untested."}, "notes": ["The surface stress is rough: in our test on one face of a metal, it went from 0.8 to 1.9 N/m with the mesh and the thickness.", "The cut breaks 18.1 Ir–B (2.18 to 2.42 Å), 12.1 Ir–Ir (2.85 Å), 12.1 Sc–B (2.60 Å), 12.1 Sc–Ir (2.89 Å) and 2.0 B–B (1.73 Å) bonds per nm², besides 6.0 B–B (2.16 Å) contacts, for the two new faces together.", "The slab's two sides differ, so its energy and stress are their means, and any pair of numbers is in the order of the terminations.", "The slab is bare and stoichiometric. A learned potential (PET-OMat) chose its cut and starting positions, from which r²SCAN relaxed it, with its middle held. A reconstruction may have been missed, and no other thickness was tried.", "The values leave out spin–orbit coupling."], "caution": "Some of these results are doubtful; see the notes after them.", "values": {"mean_surface_energy_J_per_m2": 2.5, "work_function_eV": [4.95, 4.66], "mean_tensile_surface_stress_averaged_over_directions_N_per_m": 3.0, "outer_atoms_move_out_from_slab_middle_A": [{"B": -0.46}, {"Sc": -0.03, "Ir": -0.09, "B": -0.07}]}, "structure": {"cell": {"a": 7.58, "c": 3.457}, "sites": [["Sc", "2c", "1/3", "2/3", 0.25], ["Ir", "6h", 0.3295, 0.0766, 0.25], ["B", "2b", 0, 0, 0], ["B", "6h", 0.4516, 0.4014, 0.25]], "relaxed_in": "r²SCAN", "starting_structure": "a measured one from the Crystallography Open Database", "slab": {"atoms": 48, "thickness_A": 10.4, "surface_cell": {"a": 7.58, "b": 7.58, "gamma": 120.0}}}, "ground_state": {"method": "r²SCAN", "program": "dft", "energy_above_hull_meV_per_atom": 0, "magnetic_order": "none"}, "notes_on_the_results": {"notes": ["Relaxing forms new B–B bonds of 1.66 Å in place of severed ones.", "It moves B atoms by up to 2.1 Å, so the values are of a face that has rearranged, and may no longer end as it was cut.", "Another cut of this face gives 2.48 J/m²."]}, "run_times": {"this_property": ["The learned potential PET-OMat, first guess at the structure, which DFT may not use (16 atoms): 9 s on 4 vCPUs (AMD EPYC).", "The learned potential PET-OMat, screening and relaxations of candidate slabs, 4 runs: from 2.0 min (at most 112 atoms, 1 face) to 5.3 min (at most 112 atoms, 11 faces) on 16 vCPUs (AMD EPYC), summing to 16 min.", "r²SCAN relaxation in a fixed cell, 5 runs (cell with vacuum): from 40 s (32 atoms, 55 k-points, 6 steps) to 3.5 min (96 atoms, 18 k-points, 8 steps) on 16 vCPUs (AMD EPYC), summing to 11 min.", "r²SCAN single point, 10 runs: from 11 s (16 atoms, 1,216 k-points) to 3.5 min (96 atoms, 40 k-points, cell with vacuum) on 16 vCPUs (AMD EPYC), summing to 12 min.", "Together these used 10 vCPU-hours.", "These runs were for 5 cuts of its faces together."]}}